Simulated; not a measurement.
{"formula": "Pr2Ni7", "space_group": "R-3m", "property": "magnetic ground state among collinear orders", "method": {"name": "r²SCAN", "program": "our DFT code", "known_error": "On metals of V to Ni other than oxides and halides in our tests, it told rightly whether a magnet has a net moment or is an antiferromagnet in 82 of 96, made strong magnets' net moments 14% too large on average, and gave moments to 13 of 22 that have no magnetic order. Its competing phases and elements may have used any of our builds. Put on one zero, their energies agreed within 0.13 meV per atom in nine of ten, but about one magnetic run in fifty ended in another state."}, "notes": ["The moments are spins alone, and a site's is that within a sphere whose radius is about 0.4 of its atom's shortest bond.", "A label such as Pr1 counts that element's sites, in the structure's order.", "Moments that are too large can reverse the polarisation's sign, as they do in iron.", "Pr is calculated as trivalent, with its 4f electrons held in the core, so their moment and levels are left out. Its PAW file is pslibrary's, regenerated with an added f projector that was set by agreement with VASP.", "In our tests r²SCAN made most magnetic metals' net moments too large, a few by over half. A weak moment can be several times too large, and even a large one may not be real."], "caution": "Some of these results are doubtful; see the notes after them.", "structure": {"cell": {"a": 4.992, "c": 36.507}, "sites": [["Pr", "6c", 0, 0, 0.3533], ["Pr", "6c", 0, 0, 0.4495], ["Ni", "3a", 0, 0, 0], ["Ni", "6c", 0, 0, 0.1128], ["Ni", "6c", 0, 0, 0.2211], ["Ni", "9d", 0.5, 0, 0.5], ["Ni", "18h", 0.1659, 0.8341, 0.9412]], "relaxed_in": "r²SCAN", "starting_structure": "a calculated one from the Materials Project"}, "values": {"magnetic_order_without_4f_moments": "ferromagnetic", "kind_of_order_is_decided_in_this_method": false, "net_moment_without_4f_moments_μB_per_formula_unit": 1.63, "magnetisation_without_4f_moments_T": 0.14, "site_moments_without_4f_moments_μB": {"Pr1": -0.04, "Pr2": -0.06, "Ni1": 0.09, "Ni2": 0.33, "Ni3": 0.33, "Ni4": 0.49, "Ni5": 0.23}, "spin_polarisation_at_fermi_level_percent_without_4f_moments": -44, "list_of_orders": [{"order": "parallel spins", "energy_meV_per_magnetic_atom": 0}, {"order": "spins opposed in all of the Ni5–Ni5 pairs at 4.53 Å and none of the Ni4–Ni4 pairs at 4.99 Å", "energy_meV_per_magnetic_atom": 1.3}, {"order": "spins opposed in 2/3 of the Ni4–Ni4 pairs at 4.99 Å (0.3 μB on only 8% of the Ni)", "energy_meV_per_magnetic_atom": 27}]}, "ground_state": {"method": "r²SCAN", "program": "our DFT code", "energy_above_hull_meV_per_atom": 0}, "notes_on_the_results": {"notes": ["By their coarse meshes of k-points, the list's energies can be several meV off.", "The polarisation is averaged over about 0.1 eV, and is negative since it favours the minority spin.", "The magnetic order is undecided, since the lowest states are too close to rank with confidence. One of them has opposed spins and no net moment, and the values are for another.", "This is the lowest state found from 77 collinear starts. The list's distances and energies, per magnetic atom, are from rougher runs with fewer k-points, on the structure relaxed from parallel spins. With the full k-points, and relaxed only where that promised a gain, the best other state lies 1.5 meV per magnetic atom higher. The list leaves out the state without moments, which lies at +30. The atoms that count as magnetic here are half of the Ni."]}}